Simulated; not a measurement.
{"formula": "NaFe(SeO4)2", "space_group": "C2/m", "property": "orbital make-up of the electronic states", "method": {"name": "r²SCAN+U (U = 2.5 eV on Fe), with Löwdin's projections of the states", "program": "our DFT code", "known_error": "In our tests on eleven compounds of Cr to Ni, VASP's U, which acts on other orbitals than our DFT code's, gave the d states 1 to 9 points more of the valence edge, in one made the lowest empty state another band's, and moved the d states' centre up by up to 0.4 eV and the anion's p down by up to 0.6 in the five where those were compared, while another choice of orbitals often changes a share by 10 to 60% of itself."}, "notes": ["Our DFT code projects the states on free atoms' orbitals, made orthogonal by Löwdin's method, and our own script averages over energy, so counts and shares are approximate.", "A shell's centre is the mean energy of the middle 80% of its filled states, over all its element's atoms, and its marks are the means around their 10% and 90% points. Its count includes its share of the bonds, so a formally empty shell has one too.", "What a shell has below the lowest energy that is counted, as in the 2s bands of N, O and F, is left out, so its count can be short.", "Energies are from the valence-band top, and states are counted down to −12 eV. A shell may have gaps between its marks, so its centre is a mean and needn't be a level. Weight in a distant band can pull a mark far out, and the centre too.", "The U lowers the filled states of the shell that it acts on and raises the empty ones, so these figures depend on its size.", "The shares of the highest filled and the lowest empty state are means over any states that are degenerate with them. Those within 0.3 eV can differ, since a flatter band nearby can outweigh that state.", "The rest of the states lies in shells that aren't named, such as most elements' outer s, or in no orbital, as between the atoms. Most metals' empty p shells aren't projected on, so their neighbours' counts and shares take in part of that weight.", "These states are calculated without spin–orbit coupling, which would split Se 4p.", "The remaining notes are on the crystal's structure and ground state.", "In our tests on oxides, the gap in r²SCAN with a U missed measured ones by 0.5 eV on average, and was about as often too wide as too narrow.", "r²SCAN+U can choose the wrong magnetic order, or give one to a crystal that really has none."], "values": {"filled_shells": {"Fe 3d": {"electrons_per_atom": 5.6, "centre_eV": -5.8, "lower_mark_eV": -7.5, "upper_mark_eV": -2.0}, "Se 4p": {"electrons_per_atom": 1.4, "centre_eV": -5.47, "lower_mark_eV": -6.9, "upper_mark_eV": -2.9}, "O 2p": {"electrons_per_atom": 4.9, "centre_eV": -2.43, "lower_mark_eV": -6.5, "upper_mark_eV": -0.5}}, "shares_within_0.3_eV_of_the_valence_band_top_percent": {"O 2p": 95, "Fe 3d": 3, "the rest": 1}, "shares_within_0.3_eV_of_the_conduction_band_bottom_percent": {"Fe 3d": 89, "O 2p": 8, "Se 4p": 1, "the rest": 2}, "shares_of_the_highest_filled_state_percent": {"O 2p": 97, "Fe 3d": 2, "the rest": 1}, "shares_of_the_lowest_empty_state_percent": {"Fe 3d": 88, "O 2p": 6, "Se 4p": 1, "the rest": 5}}, "structure": {"cell": {"a": 8.241, "b": 5.465, "c": 7.124, "beta": 91.63}, "sites": [["Na", "2a", 0, 0, 0], ["Fe", "2c", 0, 0, 0.5], ["Se", "4i", 0.3626, 0, 0.7251], ["O", "4i", 0.2374, 0, 0.54], ["O", "4i", 0.2804, 0, 0.9266], ["O", "8j", 0.0194, 0.2538, 0.2925]], "relaxed_in": "r²SCAN+U (U = 2.5 eV on Fe)", "starting_structure": "a measured one from the Crystallography Open Database"}, "ground_state": {"method": "r²SCAN+U", "program": "our DFT code", "energy_above_hull_meV_per_atom": 0, "magnetic_order": "antiferromagnetic"}, "run_times": {"this_property": ["Our DFT code, r²SCAN+U single point with density of states (24 atoms, 60 k-points, 576-point k-mesh for the density of states, spin-polarised): 2.1 min on 16 vCPUs (AMD EPYC)."]}}